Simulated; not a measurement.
{"formula": "La4RuSn2", "space_group": "C2/m", "property": "plasma frequency and Fermi velocity", "method": {"name": "r²SCAN", "program": "The DFT code and BoltzTraP2 26.3.1", "known_error": "In our tests on 28 metals, its plasma frequencies missed the measured ones by 13% in the median and were mostly too high, most of all in the magnets Fe and FeSn, at 1.7 and 2.6 times the measured."}, "notes": ["BoltzTraP2 interpolated the bands from 1960 irreducible k-points. The sums over the Fermi surface are at 300 K, without spin–orbit coupling. The plasma frequency is Drude's, unscreened. All electrons are taken to have one mean free path λ, which isn't calculated. Correlations that make electrons heavier are left out."], "values": {"plasma_frequency_eV": 2.28, "rms_fermi_velocity_1e5_m_per_s": 3.08, "resistivity_times_mean_free_path_1e-16_ohm_m2": 31.3, "lowest_plasma_frequency_eV": 2.02, "highest_plasma_frequency_eV": 2.66, "resistivity_times_mean_free_path_along_best_axis_1e-16_ohm_m2": 25.0, "resistivity_times_mean_free_path_along_worst_axis_1e-16_ohm_m2": 37.2}, "structure": {"cell": {"a": 11.825, "b": 4.811, "c": 8.856, "beta": 120.77}, "sites": [["La", "4i", 0.0678, 0, 0.3434], ["La", "4i", 0.3283, 0, 0.9436], ["Ru", "2a", 0, 0, 0], ["Sn", "4i", 0.3561, 0, 0.3456]], "relaxed_in": "r²SCAN", "starting_structure": "a calculated one from the Alexandria database"}, "ground_state": {"method": "r²SCAN", "program": "dft", "energy_above_hull_meV_per_atom": 51, "magnetic_order": "none"}, "notes_on_the_results": {"notes": ["The plasma frequency is 2.66 eV at 8° from the normal to the bc plane, 2.12 at 8° from c and 2.02 along b, with a root mean square of 2.28. On their own k-mesh, these sums have 0.65 states per eV and atom at the Fermi level.", "The resistivity times λ is 25.0 × 10⁻¹⁶ Ω m² normal to the bc plane, 34.5 along c and 37.2 along b, with a harmonic mean of 31.3."]}, "run_times": {"this_property": ["r²SCAN single point with band energies, 7 runs (7 atoms, 240 k-points): from 13 s (bands at 112 k-points) to 59 s (bands at 1,960 k-points) on 16 vCPUs, summing to 3.2 min.", "BoltzTraP2, band interpolation and Boltzmann transport, 4 runs (7 atoms, 5 bands): from 4 s (112 irreducible k-points) to 22 s (1,960 irreducible k-points) on 4 vCPUs (AMD EPYC), summing to 36 s.", "Together these used 53 vCPU-minutes."]}}